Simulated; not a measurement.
{"formula": "ScMnFeC2", "space_group": "I-4m2", "property": "orbital make-up of the electronic states", "method": {"name": "r²SCAN, with Löwdin's projections of the states", "program": "our DFT code", "known_error": "In our tests on 61 crystals, our DFT code and VASP agreed within 0.05 eV on a centre and 1 point on a share nine times in ten, but another choice of orbitals often changes a share by 10 to 60% of itself, and typically moves a centre by 0.1 eV, or by 0.3 for an early metal's d and 0.7 for a metal's p."}, "notes": ["Our DFT code projects the states on free atoms' orbitals, made orthogonal by Löwdin's method, and our own script averages over energy, so counts and shares are approximate.", "A shell's centre is the mean energy of the middle 80% of its filled states, over all its element's atoms, and its marks are the means around their 10% and 90% points. Its count includes its share of the bonds, so a formally empty shell has one too.", "Energies are from the Fermi level, and states are counted down to −12 eV, or −17 for Sc 3d and C 2p. A shell may have gaps between its marks, so its centre is a mean and needn't be a level. Weight in a distant band can pull a mark far out, and the centre too.", "Densities of states are of both spins, and are converged to about 5%, except beside narrow peaks and in dips. Those at the Fermi level are averaged over about 0.1 eV, so beside a steep edge they take in its tail.", "The rest of the states lies in shells that aren't named, such as most elements' outer s, or in no orbital, as between the atoms. Most metals' empty p shells aren't projected on, so their neighbours' counts and shares take in part of that weight.", "The d shell of Sc is wide enough to take in part of the neighbours' states, so its weight in the filled states and at the Fermi level can be too high.", "The remaining notes are on the crystal's structure and ground state.", "r²SCAN puts the magnetic metals Cr, Fe and Co too low in energy beside many of their compounds, so one that has been made can seem unstable, most of all where that element is among its competing phases.", "r²SCAN can give a metal moments that are too large, or that the real one lacks, and can choose the wrong order."], "structure": {"cell": {"a": 3.325, "c": 9.222}, "sites": [["Sc", "2a", 0, 0, 0], ["Mn", "2c", 0, 0.5, 0.25], ["Fe", "2d", 0, 0.5, 0.75], ["C", "4e", 0, 0, 0.3682]], "relaxed_in": "r²SCAN", "starting_structure": "a guess, made by putting other elements into a known structure and scaling its cell"}, "values": {"filled_shells": {"Sc 3d": {"electrons_per_atom": 1.8, "centre_eV": -3.1, "lower_mark_eV": null, "upper_mark_eV": -0.4}, "Mn 3d": {"electrons_per_atom": 5.7, "centre_eV": -3.19, "lower_mark_eV": -6.1, "upper_mark_eV": -1.0}, "Fe 3d": {"electrons_per_atom": 6.8, "centre_eV": -2.78, "lower_mark_eV": -5.7, "upper_mark_eV": -0.8}, "C 2p": {"electrons_per_atom": 3.4, "centre_eV": -4.89, "lower_mark_eV": -6.7, "upper_mark_eV": -2.6}}, "states_at_the_fermi_level_per_eV_per_atom": 0.33, "mean_states_per_eV_per_atom_in_ranges_from_the_fermi_level": {"−1.5 to 0 eV": 0.54, "−0.3 to 0 eV": 0.37, "0 to 0.3 eV": 0.37, "0 to 1.5 eV": 0.7}, "shares_at_the_fermi_level_percent": {"Fe 3d": 30, "Mn 3d": 27, "Sc 3d": 24, "C 2p": 12, "the rest": 6}, "states_at_the_fermi_level_per_eV_per_atom_of_its_element": {"Sc 3d": 0.41, "Mn 3d": 0.46, "Fe 3d": 0.5, "C 2p": 0.1}}, "ground_state": {"method": "r²SCAN", "program": "our DFT code", "energy_above_hull_meV_per_atom": 249, "magnetic_order": "ferromagnetic"}, "notes_on_the_results": {"notes": ["Part of Sc 3d lies far down, among the s bands, which pull its lower mark down to −8.9 eV, so that isn't given as a value.", "Within 1.5 eV of the Fermi level the density of states, per eV and atom and averaged over about 0.1 eV, is highest (1.05) at +1.25 eV. Within 1.5 eV of the Fermi level it is lowest (0.33) at the Fermi level."]}, "run_times": {"this_property": ["Our DFT code, r²SCAN single point with density of states (5 atoms, 11×11×11 k-mesh, 21×21×21 k-mesh for the density of states, spin-polarised): 42 s on 16 vCPUs (AMD EPYC)."]}}